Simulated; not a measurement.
{"film": "amorphous SiO₂ of ordinary density, built by bond switching", "guest": "Hf", "charge": "+1", "method": "Plane-wave PAW DFT in our DFT code, at Γ, in fixed periodic cells with one added atom of the guest. Many starts were proposed by a learned potential, and r²SCAN found every structure here, with a cutoff of 330 eV, coarse grids and a held total spin. Energies are single points at those structures, with a free spin and the program's search for lower electronic states, in r²SCAN, r²SCAN+rVV10 and PBEsol at 570 eV, and in HSE06 and DD-PBE0 at 510 eV. (The cutoffs are smooth, and the program's warnings quote their upper ends, 10% higher.) Another method may prefer another site, spin or path than r²SCAN's. DD-PBE0 is PBE0 with 1/ε∞ of exact exchange, here 0.47. A full shell with a wide gap was tested for a magnetic state only in r²SCAN. There is no spin–orbit coupling, and no thermal or zero-point term. A cell's highest filled and lowest empty Kohn–Sham levels are given where they lie at the guest, shifted for its images, which can put them outside the gap.", "cells": "The film is modelled by 5 periodic cells, with no surface, which were chosen from 12 for a low energy and a wide gap. Each was built from chosen groups, with no dangling bond, by Wooten, Winer and Weaire's bond switching on our own rough springs, at a chosen 2.2 g/cm³, so its chemistry is assumed, and a deposited film has more defects. The learned potential PET-MAD-S 1.6 then relaxed each, with or without a brief anneal, and kept whichever of 50 or more local disturbances lowered it, and r²SCAN+rVV10 relaxed it to zero stress. This record uses 2 of them.", "check_against_measurements": "This film and charge haven't been checked. In the method's main check, which it missed, singly charged ions' barriers in SiO₂ and As₂Se₃ were about a quarter too low. Six looser comparisons were from 56% too low to 31% too high, and four disputed or doubtful measurements were missed by factors of 2 to 9.", "known_errors": "Cells' barriers scatter by a median 21% of their mean. A missed chain leaves a barrier too high, and a missed site too low. Searched twice as hard from another seed, 11 barriers under 2.8 eV moved by a mean of 7% (37% at worst). Higher ones are usually too high: 11 moved by a mean of 12% (39% at worst), mostly downwards. The RPA, at r²SCAN's structures, differed from 113 full shells' barriers by a mean of 4%, and VASP's r²SCAN from 14 barriers by 1%. In cells four times as large, 9 barriers at charge +1 moved by a mean of 1.4%, and 3 other saddles weren't found again. Real films have rarer and deeper traps, and other defects, than a few small cells do.", "film_alone": {"atoms_in_a_cell": {"Si": 36, "O": 72}, "density_g_per_cm3": 2.27, "r²SCAN_permittivity_at_Γ_as_a_median_of_three_cells": {"static": 3.81, "optical": 2.13}, "gap_at_Γ_eV": {"r²SCAN": 6.45, "r²SCAN+rVV10": 6.32, "PBEsol": 5.72, "HSE06": 7.55, "DD-PBE0": 10.63}}, "definitions": "A cell's barrier is the highest top on the lowest chain of hops found that takes the guest from its lowest site to a site at least 10 Å away, and counts from the lowest site. The search, in r²SCAN, pulled the guest from the low sites in many directions, ran elastic bands between some of them, converged the saddles that mattered, and relaxed to both sides of each. The other methods were run only at the first site and r²SCAN's one or two highest tops, so they can miss their own highest. It's that atom's own barrier, with no field and no other defect. The charge is the whole cell's, and the barrier has no correction for its images. The film's strain energy is that of its atoms as they stand, with the guest taken away, over the untouched film. Its lasting change compares the last site with the first, each emptied and relaxed. Two of the film's atoms count as bonded up to 0.33 Å over their covalent radii's sum, unless both are Si, Ge, B or P and they share two or more N, O or C neighbours. A bond is listed as broken or made only if their distance also changes by over 0.5 Å, and a metal's contacts with metals, Si or Ge aren't listed.", "this_charge's_mean_energy_over_the_stablest_at_mid-gap_eV": {"r²SCAN": 0.0, "HSE06": 0.08}, "mean_barrier_eV": {"r²SCAN": 3.26, "r²SCAN+rVV10": 3.24, "PBEsol": 3.49, "HSE06": 3.27, "DD-PBE0": 3.28}, "methods_spread_percent_of_r²SCAN's": 8, "methods_agree_on_the_cells'_order": true, "rates": {"about": "log₁₀ of the rate a second of such a move, from each method's mean barrier, with an assumed prefactor of 10¹³ a second, no field, and the film and the charge unchanged. An error of 0.2 eV is 1.5 powers of ten at 400 °C.", "100 °C": {"r²SCAN": -31.0, "r²SCAN+rVV10": -30.8, "PBEsol": -34.1, "HSE06": -31.2, "DD-PBE0": -31.3, "r²SCAN's_slowest_and_fastest_cells": [-37.2, -25.0]}, "400 °C": {"r²SCAN": -11.4, "r²SCAN+rVV10": -11.3, "PBEsol": -13.1, "HSE06": -11.5, "DD-PBE0": -11.6, "r²SCAN's_slowest_and_fastest_cells": [-14.8, -8.0]}}, "by_cell": {"cell 1": {"search": "14 paths that a learned potential proposed, 550 pulls (49 of them drawing together atoms of the film that had lost a bond) and 15 bands met 297 sites and 87 converged saddles, in 22,101 force calls, of which the last 7,509 gained little or nothing.", "barrier_eV": {"r²SCAN": 2.81, "r²SCAN+rVV10": 2.78, "PBEsol": 3.01, "HSE06": 2.89, "DD-PBE0": 2.71}, "r²SCAN": {"lowest_site": {"film's_bonds_changed": {"broken": {"Si–O": 2}}, "neighbours_Å": "O 1.92, O 1.93, O 2.11, O 2.19, O 2.43", "guest's_Bader_charge_e": 2.52, "cell's_moment_μB": 1.0, "guest's_Hirshfeld_moment_μB": 0.29, "highest_filled_level": {"over_the_film's_valence_edge_eV": 2.43, "share_on_the_guest": 0.22}, "lowest_empty_level": {"over_the_film's_valence_edge_eV": 4.04, "share_on_the_guest": 0.26}, "film's_strain_energy_eV": 11.68, "atoms_within_3.6_Å_of_the_guest_xyz": "O 1.32 -1.10 0.86; O -1.75 -0.54 0.62; O 0.81 -0.73 -1.80; O 0.49 2.13 0.13; O -0.15 0.91 2.24; Si -0.94 -0.93 -2.42; Si 0.37 2.41 1.83; O -1.12 -2.41 -1.64; Si -3.14 0.24 0.89; Si 1.44 -2.08 2.14; O -2.75 1.80 1.22; Si 2.14 -1.57 -2.32"}, "highest_top": {"distance_from_the_lowest_site_Å": 7.1, "film's_bonds_changed_since_then": {"made": {"Si–O": 2}}, "neighbours_Å": "O 2.08, O 2.23, O 2.29", "guest's_Bader_charge_e": 1.14, "cell's_moment_μB": 1.0, "guest's_Hirshfeld_moment_μB": 0.7, "highest_filled_level": {"over_the_film's_valence_edge_eV": 3.17, "share_on_the_guest": 0.69}, "lowest_empty_level": {"over_the_film's_valence_edge_eV": 4.91, "share_on_the_guest": 0.7}, "film's_strain_energy_eV": 1.56, "atoms_within_3.6_Å_of_the_guest_xyz": "O 1.48 1.14 0.92; O 0.07 -0.11 -2.23; O -2.06 0.22 -0.99; Si -1.40 0.66 -2.47; Si 1.19 2.78 0.41; Si 2.76 0.23 1.55; Si -3.09 0.73 0.28; O 2.51 0.82 -1.80; O 2.01 -0.88 2.42; Si 1.60 0.08 -2.92; O -2.55 2.11 0.87; O 3.44 -0.48 0.28; O -0.20 3.34 1.01; O -1.16 2.23 -2.54"}, "hops": [{"top_eV": 2.72, "neighbours_at_the_top_Å": "O 2.27, O 2.29, O 2.38, O 2.67", "next_site_eV": 2.21, "neighbours_there_Å": "O 2.25, O 2.28, O 2.56", "guest_moves_Å": 4.1, "film's_largest_move_Å": 2.2, "lesser_sites_passed": 7}, {"top_eV": 2.81, "neighbours_at_the_top_Å": "O 2.08, O 2.23, O 2.29", "next_site_eV": 0.85, "neighbours_there_Å": "O 1.93, O 2.26, O 2.42, O 2.51, Si 2.60, O 2.61", "guest_moves_Å": 3.6, "film's_largest_move_Å": 1.5, "lesser_sites_passed": 5}, {"top_eV": 2.07, "neighbours_at_the_top_Å": "O 1.85, O 2.29, O 2.40, Si 2.68, O 2.88", "next_site_eV": 1.32, "neighbours_there_Å": "O 1.94, O 1.96, O 2.18, O 2.23, O 2.50, O 2.58", "guest_moves_Å": 2.7, "film's_largest_move_Å": 1.4, "lesser_sites_passed": 4}, {"top_eV": 2.07, "neighbours_at_the_top_Å": "O 1.93, O 1.93, O 2.06, O 2.24, O 2.70, O 2.70", "next_site_eV": 0.56, "neighbours_there_Å": "O 1.92, O 1.95, O 2.16, O 2.18, O 2.43, O 2.70, O 2.96", "guest_moves_Å": 2.2, "film's_largest_move_Å": 1.2}, {"top_eV": 2.27, "neighbours_at_the_top_Å": "O 1.94, O 1.95, O 2.14, O 2.33, Si 2.51, O 2.60, O 2.85", "next_site_eV": 1.67, "neighbours_there_Å": "O 1.94, O 2.00, O 2.31, O 2.35, Si 2.50, O 2.57", "guest_moves_Å": 0.7, "film's_largest_move_Å": 3.4, "lesser_sites_passed": 1}, {"top_eV": 2.0, "neighbours_at_the_top_Å": "O 1.99, O 2.15, O 2.19, O 2.33, O 2.42, Si 2.44", "next_site_eV": 0.71, "neighbours_there_Å": "O 1.91, O 2.15, O 2.36, O 2.42, Si 2.58, O 2.69", "guest_moves_Å": 1.4, "film's_largest_move_Å": 1.6}], "film's_bonds_changed_at_the_end": {"broken": {"Si–O": 1}, "made": {"Si–O": 2}}, "lasting_change_in_the_film_eV": -0.12}}, "cell 2": {"search": "4 paths that a learned potential proposed, 490 pulls (58 of them drawing together atoms of the film that had lost a bond) and 12 bands met 202 sites and 25 converged saddles, in 15,810 force calls, of which the last 7,028 gained little or nothing.", "barrier_eV": {"r²SCAN": 3.72, "r²SCAN+rVV10": 3.7, "PBEsol": 3.96, "HSE06": 3.66, "DD-PBE0": 3.85}, "r²SCAN": {"lowest_site": {"film's_bonds_changed": {"broken": {"Si–O": 2}, "made": {"Si–Si": 1}}, "neighbours_Å": "O 1.90, O 1.91, O 2.33, O 2.41, O 2.44", "cell's_moment_μB": 1.0, "guest's_Hirshfeld_moment_μB": 0.72, "highest_filled_level": {"over_the_film's_valence_edge_eV": 3.29, "share_on_the_guest": 0.62}, "film's_strain_energy_eV": 9.03, "atoms_within_3.6_Å_of_the_guest_xyz": "O -0.59 -0.99 -1.51; O 0.93 -1.36 0.95; O 0.46 2.04 -1.02; O 2.29 0.74 0.13; O -0.79 2.05 1.07; Si -0.76 2.96 -0.32; Si 2.10 2.14 -0.69; O -2.27 -2.06 0.91; Si 2.09 -2.40 0.51; Si -1.60 -1.75 -2.52; O -1.30 0.62 3.20; O -2.17 2.66 -0.98; O 1.82 -2.94 -0.98"}, "highest_top": {"distance_from_the_lowest_site_Å": 11.4, "film's_bonds_changed_since_then": {"broken": {"Si–Si": 1, "Si–O": 1}, "made": {"Si–O": 2}}, "neighbours_Å": "O 1.90, O 2.15, O 2.30, O 2.51, O 2.59", "guest's_Bader_charge_e": 2.05, "cell's_moment_μB": 1.0, "guest's_Hirshfeld_moment_μB": 0.62, "highest_filled_level": {"over_the_film's_valence_edge_eV": 2.98, "share_on_the_guest": 0.46}, "lowest_empty_level": {"over_the_film's_valence_edge_eV": 4.08, "share_on_the_guest": 0.71}, "film's_strain_energy_eV": 9.03, "atoms_within_3.6_Å_of_the_guest_xyz": "O 0.51 1.45 1.11; O -2.13 0.21 0.20; O 1.48 -0.73 1.61; O -1.19 1.55 -1.58; O 1.81 -1.75 -0.63; Si 1.10 0.71 2.49; Si -1.98 0.15 2.09; Si -2.67 1.34 -0.87; Si 2.54 -1.78 0.90"}, "hops": [{"top_eV": 3.56, "neighbours_at_the_top_Å": "O 1.92, O 2.15, O 2.17, O 2.32, O 2.37", "next_site_eV": 2.53, "neighbours_there_Å": "O 1.93, O 2.18, O 2.40, O 2.61", "guest_moves_Å": 3.2, "film's_largest_move_Å": 1.7}, {"top_eV": 3.13, "neighbours_at_the_top_Å": "O 1.90, O 2.04, O 2.12", "next_site_eV": 0.54, "neighbours_there_Å": "O 1.89, O 1.94, O 2.12, O 2.33, O 2.54, O 2.54", "guest_moves_Å": 2.7, "film's_largest_move_Å": 1.1, "lesser_sites_passed": 1}, {"top_eV": 2.17, "neighbours_at_the_top_Å": "O 1.95, O 1.96, O 2.00, O 2.27, Si 2.80", "next_site_eV": 1.49, "neighbours_there_Å": "O 1.91, O 1.94, O 2.10, O 2.23, O 2.39", "guest_moves_Å": 2.1, "film's_largest_move_Å": 2.2, "lesser_sites_passed": 3}, {"top_eV": 2.89, "neighbours_at_the_top_Å": "O 1.97, O 2.21, O 2.46, Si 2.50, O 2.60, O 2.93, O 2.95", "next_site_eV": 1.53, "neighbours_there_Å": "O 1.97, O 2.26, O 2.37, O 2.50, Si 2.76", "guest_moves_Å": 2.2, "film's_largest_move_Å": 2.6, "lesser_sites_passed": 2}, {"top_eV": 3.62, "neighbours_at_the_top_Å": "O 2.19, O 2.48", "next_site_eV": 2.29, "neighbours_there_Å": "O 1.92, O 2.27, O 2.39, O 2.61, Si 2.71, O 2.76", "guest_moves_Å": 5.2, "film's_largest_move_Å": 1.4, "lesser_sites_passed": 4}, {"top_eV": 3.72, "neighbours_at_the_top_Å": "O 1.90, O 2.15, O 2.30, O 2.51, O 2.59", "next_site_eV": 3.23, "neighbours_there_Å": "O 1.81, O 2.24, O 2.36, O 2.45, O 2.48", "guest_moves_Å": 3.5, "film's_largest_move_Å": 0.8, "lesser_sites_passed": 3}], "film's_bonds_changed_at_the_end": {"broken": {"Si–Si": 1, "Si–O": 1}, "made": {"Si–O": 2, "Si–Si": 1}}, "lasting_change_in_the_film_eV": 0.0}}}, "run_times": ["further relaxations at one charge, in r²SCAN at the searches' cutoff, in our DFT code, 2 runs (109 atoms): 130 to 187 s each on one H100.", "a stretch of the search for hops, in r²SCAN at the searches' cutoff, in our DFT code, 4 runs (109 atoms): 1,128 to 3,792 s each on one H100.", "searches for saddles and their ends with a learned potential, and not DFT, 4 runs (109 atoms): 647 to 823 s each on one shared H100.", "saddles from proposed paths, in r²SCAN at the searches' cutoff, in our DFT code, 2 runs (109 atoms): 160 to 636 s each on one H100.", "single points in r²SCAN, with the search for lower states, in our DFT code, 7 runs (108 to 109 atoms): 60 to 863 s each on 8 vCPUs (AMD EPYC 9755).", "single points in r²SCAN, then r²SCAN+rVV10, then PBEsol, with the search for lower states, in our DFT code, 6 runs (109 atoms): 254 to 479 s each on 8 vCPUs (AMD EPYC 9755).", "single points in HSE06, then DD-PBE0, with the search for lower states, in our DFT code, 6 runs (109 atoms): 26 to 66 s each on one H100.", "relaxations of the film with the guest taken out, in r²SCAN at the searches' cutoff, in our DFT code, 2 runs (108 atoms): 342 to 361 s each on 4 vCPUs (AMD EPYC 9755)."]}